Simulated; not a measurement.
{"formula": "NiSn2", "space_group": "Fm-3m", "property": "plasma frequency and Fermi velocity", "method": {"name": "r²SCAN", "program": "The DFT code and BoltzTraP2 26.3.1", "known_error": "In our tests on 28 metals, its plasma frequencies missed the measured ones by 13% in the median and were mostly too high, most of all in the magnets Fe and FeSn, at 1.7 and 2.6 times the measured."}, "notes": ["BoltzTraP2 interpolated the bands from 120 irreducible k-points. The sums over the Fermi surface are at 300 K, without spin–orbit coupling. The plasma frequency is Drude's, unscreened. All electrons are taken to have one mean free path λ, which isn't calculated. Correlations that make electrons heavier are left out.", "The remaining notes are on the crystal's structure and ground state.", "r²SCAN puts grey tin, the reference for Sn, about 0.1 eV per atom too far below white tin, the metal (against the real difference in Mehl et al., arXiv:2010.07168). So a metal's formation energy can be about 0.1 eV too high for each Sn atom, as our fit to measured intermetallics also finds, with a wide scatter. That changes its energy above the hull only where elemental Sn is a competing phase."], "caution": "The crystal's structure or ground state is in some doubt; see the notes after the results.", "structure": {"cell": {"a": 6.222}, "sites": [["Ni", "4a", 0, 0, 0], ["Sn", "8c", 0.25, 0.25, 0.25]], "relaxed_in": "r²SCAN", "starting_structure": "a calculated one from the Alexandria database"}, "values": {"plasma_frequency_eV": 6.4, "rms_fermi_velocity_1e5_m_per_s": 9.25, "resistivity_times_mean_free_path_1e-16_ohm_m2": 11.7}, "ground_state": {"method": "r²SCAN", "program": "dft", "energy_above_hull_meV_per_atom": 11, "magnetic_order": "none"}, "notes_on_the_results": {"notes": ["The remaining notes are on the crystal's structure and ground state.", "Learned potentials relaxed some other structures of this formula and put them higher, and DFT didn't calculate them, so one may still be lower."]}, "run_times": {"this_property": ["r²SCAN single point with band energies, 3 runs (3 atoms, 9×9×9 k-mesh): from 5 s (bands at 56 k-points) to 8 s (bands at 320 k-points) on 4 vCPUs (AMD EPYC), summing to 18 s.", "BoltzTraP2, band interpolation and Boltzmann transport, 2 runs (3 atoms, 3 bands): 10 s (120 irreducible k-points) and 11 s (56 irreducible k-points) on 4 vCPUs (AMD EPYC).", "Together these used 2.6 vCPU-minutes."]}}